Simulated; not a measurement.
{"series": "Ti(CH3CH(CH3)O)4* + H* → Ti(CH3CH(CH3)O)3* + CH3CH(CH3)OH* on C54-TiSi₂(111)", "what_changes": "the layer that covers the face", "about": "These values are gathered from the members' own records, and the series may have further members that aren't given here. A pair of members is compared in the methods that have both. The methods disagree on it if two put it in opposite orders, each by more than any stated margin, and it's otherwise too close to tell if one is within that margin. Signs are counted likewise. A percentage is null where the mean size is within the margin. Agreement between methods doesn't show that they're right.", "quantities": [{"quantity": "the top above the reactants, in eV", "methods_and_checks": ["Plane-wave PAW DFT. rev-vdW-DF2 made the structures and vibrations, from starts that learned potentials proposed, and r²SCAN+rVV10, optB88-vdW and RPBE are single points on those structures. optB88-vdW is close kin to rev-vdW-DF2, so their agreement shows little. RPBE has no dispersion, so it binds large fragments too weakly, to the slab and to each other. A star marks what is adsorbed. Energies are electronic, with no zero-point energy unless they say so. PET-MAD ran with D3 dispersion. A covered cell keeps its whole layer, and no barrier to getting through that is counted. Against 15 barriers of small molecules on Ru, Rh, Ir and NiAl, derived from measurements (three are those of functionals that match molecular beams, one of them RPBE), the mean absolute error was 0.41 eV (46% of the mean size) in rev-vdW-DF2, 0.50 (55%) in r²SCAN+rVV10, 0.35 (39%) in optB88-vdW and 0.16 (18%) in RPBE. On average rev-vdW-DF2 put the 7 from the gas 0.56 eV (77%) too low, the 5 splittings on the surface 0.29 eV (31%) too low and the 3 recombinations 0.28 eV (22%) too high. In rev-vdW-DF2, 29 differences between them of over 0.2 eV (0.87 on average) were 58% off, and 86% had the right sign. So rev-vdW-DF2 missed our pass mark (0.2 eV and 25%, with differences under 50% off and 85% right in sign). RPBE met it. Trends between faces are barely tested. No measured case had a halogen, a precursor or a large ligand, or was on Mo or a silicide. That check is of clean faces. Among spectators only two values were checked, water's binding among O on Ru and CO's barrier to burning among O on Rh (with 0.44 of a layer, against the measured 0.5), and the mean absolute error was 0.18 eV (20% of the mean size) in rev-vdW-DF2, 0.33 (37%) in r²SCAN+rVV10, 0.18 (21%) in optB88-vdW and 0.27 (30%) in RPBE. These are too few for a pass."], "members": [{"member": "none", "rev-vdW-DF2": 1.81, "r²SCAN+rVV10": 1.93, "optB88-vdW": 1.85, "RPBE": 1.87}, {"member": "H*, 24 in the cell, or 13.2 a nm²", "note": "Its own record lists doubts. ", "rev-vdW-DF2": 1.72, "r²SCAN+rVV10": 1.82, "optB88-vdW": 1.76, "RPBE": 1.81}], "agreement": {"margin": 0.05, "all methods but RPBE": {"on_each_member's_sign": {"agree": 2, "disagree": 0}, "on_each_pair's_order": {"agree": 1, "disagree": 0}}, "all methods": {"on_each_member's_sign": {"agree": 2, "disagree": 0}, "on_each_pair's_order": {"agree": 1, "disagree": 0}}, "r²SCAN+rVV10 against rev-vdW-DF2": {"on_each_member's_sign": {"agree": 2, "disagree": 0}, "on_each_pair's_order": {"agree": 1, "disagree": 0}, "mean_difference": 0.11, "mean_absolute_difference_as_percent_of_the_mean_size": 6.2, "mean_absolute_difference_in_changes_between_members_as_percent_of_their_mean_size": 22.2}, "optB88-vdW against rev-vdW-DF2": {"on_each_member's_sign": {"agree": 2, "disagree": 0}, "on_each_pair's_order": {"agree": 1, "disagree": 0}, "mean_difference": 0.04, "mean_absolute_difference_as_percent_of_the_mean_size": 2.3, "mean_absolute_difference_in_changes_between_members_as_percent_of_their_mean_size": 0.0}, "RPBE against rev-vdW-DF2": {"on_each_member's_sign": {"agree": 2, "disagree": 0}, "on_each_pair's_order": {"agree": 1, "disagree": 0}, "mean_difference": 0.075, "mean_absolute_difference_as_percent_of_the_mean_size": 4.2, "mean_absolute_difference_in_changes_between_members_as_percent_of_their_mean_size": 33.3}}}]}